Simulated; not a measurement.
{"formula": "C15H14BrN", "space_group": "Cc", "property": "effective masses", "method": {"name": "r²SCAN+rVV10 without spin–orbit coupling or phonons, as the bare bands' conductivity masses, averaged over each edge's carriers at 300 K", "program": "The DFT code and BoltzTraP2 26.3.1"}, "notes": ["A carrier's mass is the harmonic mean over directions.", "The distance to the next band is the least at one k-point, among the states within 0.1 eV of the edge.", "A density-of-states mass gives the effective density of states at 300 K, and can lie under the conductivity mass where a band isn't parabolic.", "Values are capped at 50 mₑ. A heavier mass is only rough, and the interpolation's noise can make it far too light.", "Coordinates of k are in the reciprocal axes of the conventional cell.", "The remaining notes are on the crystal's structure and ground state.", "In a crystal of molecules, the gap in r²SCAN+rVV10 was typically 35 to 45% narrower than by G₀W₀ in our tests."], "structure": {"cell": {"a": 7.201, "b": 15.108, "c": 11.452, "beta": 97.48}, "sites": [["C", "4a", 0, 0.0094, 0], ["C", "4a", 0.0033, 0.0823, 0.5129], ["C", "4a", 0.0432, 0.4497, 0.9098], ["C", "4a", 0.0508, 0.3616, 0.876], ["C", "4a", 0.0751, 0.141, 0.4235], ["C", "4a", 0.3606, 0.4723, 0.677], ["C", "4a", 0.3661, 0.4368, 0.1936], ["C", "4a", 0.3846, 0.0144, 0.215], ["C", "4a", 0.3928, 0.1024, 0.1828], ["C", "4a", 0.4248, 0.3357, 0.5643], ["C", "4a", 0.4288, 0.4342, 0.5803], ["C", "4a", 0.4378, 0.3809, 0.1129], ["C", "4a", 0.461, 0.0104, 0.828], ["C", "4a", 0.4769, 0.1654, 0.2624], ["C", "4a", 0.4882, 0.2583, 0.2308], ["H", "4a", 0.053, 0.1953, 0.1081], ["H", "4a", 0.0479, 0.1976, 0.8022], ["H", "4a", 0.0539, 0.0376, 0.9238], ["H", "4a", 0.1021, 0.4706, 0.9973], ["H", "4a", 0.1166, 0.3134, 0.9387], ["H", "4a", 0.1324, 0.1023, 0.3564], ["H", "4a", 0.1828, 0.1863, 0.4639], ["H", "4a", 0.3069, 0.3065, 0.6017], ["H", "4a", 0.3006, 0.4307, 0.7395], ["H", "4a", 0.3073, 0.4078, 0.2672], ["H", "4a", 0.3192, 0.0343, 0.6534], ["H", "4a", 0.3354, 0.1231, 0.0951], ["H", "4a", 0.4115, 0.3177, 0.4713], ["H", "4a", 0.4614, 0.318, 0.8796], ["N", "4a", 0.4358, 0.2888, 0.1273], ["Br", "4a", 0.4578, 0.1321, 0.87]], "relaxed_in": "r²SCAN+rVV10", "starting_structure": "a measured one from the Crystallography Open Database"}, "values": {"electron_mass_mₑ": 25, "electron_masses_by_direction_mₑ": {"along b": 18, "at 4° from [101]": 19, "at 22° from [10−1]": "over 50"}, "electron_density_of_states_mass_mₑ": 15, "effective_density_of_conduction_states_at_300_K_per_cm3": 1.4e+21, "conduction_bottom_at": "zone-boundary point k = (0.5, 0.5, −0.5)", "distance_to_the_next_conduction_band_eV": 0.0, "hole_mass_mₑ": 3.5, "hole_masses_by_direction_mₑ": {"along b": 1.6, "at 24° from a": 6.1, "at 2° from [101]": 16}, "hole_density_of_states_mass_mₑ": 4.2, "effective_density_of_valence_states_at_300_K_per_cm3": 2.2e+20, "valence_top_at": "zone-boundary point k = (0, 1, 0)", "distance_to_the_next_valence_band_eV": 0.0}, "ground_state": {"method": "r²SCAN+rVV10", "program": "dft", "energy_above_hull_meV_per_atom": 206, "magnetic_order": "none"}, "notes_on_the_results": {"notes": ["Electrons, whose edge lies at the zone-boundary point k = (0.5, 0.5, −0.5): 17.8 mₑ along b, 19.1 at 4° from [101] and 98 at 22° from [10−1], with a harmonic mean of 25.2. Their density-of-states mass, with all bands and valleys, is 14.5 mₑ. At the edge's own wavevector, the next band lies 0.08 eV higher. Among the states within 0.1 eV of the edge, that vertical distance falls to zero.", "The remaining notes are on the crystal's structure and ground state.", "Its volume ends 8% smaller than in the measured structure from which it began. The calculation leaves out thermal and zero-point expansion."], "on_the_method": {"known_error": "We have no test on crystals of molecules or on bands as narrow as its electrons' and holes', whose masses depend strongly on the functional, and whose real carriers often hop as small polarons."}}, "run_times": {"this_property": ["r²SCAN+rVV10 single point with band energies, 5 runs (62 atoms, 16 k-points): from 33 s (bands at 33 k-points) to 2.7 min (bands at 223 k-points) on 16 vCPUs, summing to 8.1 min.", "BoltzTraP2, band interpolation and Boltzmann transport (62 atoms, 4 bands, 367 irreducible k-points): 3 s on 4 vCPUs (AMD EPYC).", "Together these used 2.1 vCPU-hours."]}}